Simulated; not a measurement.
{"formula": "Rb3CrV2O8", "space_group": "P-3m1", "property": "effective masses", "method": {"name": "r²SCAN+U without spin–orbit coupling or phonons, as the bare bands' conductivity masses, averaged over each edge's carriers at 300 K", "program": "The DFT code and BoltzTraP2 26.3.1"}, "notes": ["A carrier's mass is the harmonic mean over directions.", "The distance to the next band is the least at one k-point, among the states within 0.1 eV of the edge.", "The masses are averaged over magnetic domains.", "The moments are held in their order, which a real crystal may have lost at 300 K. Another order, even of nearly the same energy, can halve or double a heavy mass.", "Values are capped at 50 mₑ. A heavier mass is only rough, and the interpolation's noise can make it far too light.", "These masses can depend strongly on the U, and with the same U two codes differed by a quarter in one of our tests. Real carriers in such a crystal may hop as small polarons, which are left out.", "The remaining notes are on the crystal's structure and ground state.", "In our tests on oxides, the gap in r²SCAN with a U missed measured ones by 0.5 eV on average, and was about as often too wide as too narrow.", "r²SCAN+U can choose the wrong magnetic order, or give one to a crystal that really has none."], "caution": "Some of these results are doubtful; see the notes after them.", "structure": {"cell": {"a": 5.694, "c": 7.784}, "sites": [["Rb", "1a", 0, 0, 0], ["Rb", "2d", "1/3", "2/3", 0.2811], ["Cr", "1b", 0, 0, 0.5], ["V", "2d", "1/3", "2/3", 0.716], ["O", "2d", "1/3", "2/3", 0.929], ["O", "6i", 0.1664, 0.8336, 0.6465]], "relaxed_in": "r²SCAN+U (U = 1 eV on Cr and 1 eV on V)", "starting_structure": "a calculated one from the Alexandria database"}, "values": {"electron_mass_mₑ": 3.2, "electron_masses_by_direction_mₑ": {"in the ab plane": 2.2, "along c": 37}, "electron_density_of_states_mass_mₑ": 5.2, "effective_density_of_conduction_states_at_300_K_per_cm3": 3e+20, "distance_to_the_next_conduction_band_of_its_spin_eV": 0.0, "hole_mass_mₑ": 4.1, "hole_masses_by_direction_mₑ": {"in the ab plane": 2.7, "along c": "over 50"}, "hole_density_of_states_mass_mₑ": 8.6, "effective_density_of_valence_states_at_300_K_per_cm3": 6.4e+20, "distance_to_the_next_valence_band_of_its_spin_eV": 0.07}, "ground_state": {"method": "r²SCAN+U", "program": "dft", "energy_above_hull_meV_per_atom": 14, "magnetic_order": "antiferromagnetic"}, "notes_on_the_results": {"notes": ["Holes: 2.74 mₑ in the ab plane and 200 along c, with a harmonic mean of 4.08. Their density-of-states mass, with all bands and valleys, is 8.65 mₑ. At the edge's own wavevector, the next band of its spin lies 0.15 eV lower. Among the states within 0.1 eV of the edge, that vertical distance falls to about 0.07 eV.", "The magnetic cell is twice as large as the crystal's primitive cell. That folds the bands, so the next band can be the same one, brought from another wavevector."], "on_the_method": {"known_error": "We have no test on magnets or on bands as narrow as its electrons' and holes', whose masses depend strongly on the functional and the U, and whose real carriers often hop as small polarons."}}, "run_times": {"this_property": ["r²SCAN+U single point with band energies, 6 runs (28 atoms, 144 k-points, spin-polarised): from 34 s (bands at 1 k-point) to 3.6 min (bands at 320 k-points) on 16 vCPUs, summing to 12 min.", "BoltzTraP2, band interpolation and Boltzmann transport (28 atoms, 14 bands, 554 irreducible k-points): 5 s on 4 vCPUs (AMD EPYC).", "Together these used 3.1 vCPU-hours."]}}